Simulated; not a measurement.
{"formula": "V4Fe3Ru2", "space_group": "P-3m1", "property": "magnetocrystalline anisotropy and orbital moments", "method": {"name": "r²SCAN with spin–orbit coupling, in the projected form, by second variation, summed by tetrahedra", "program": "dft", "known_error": "On 20 ferromagnetic metals in our tests, given their measured structures and orders, it had the measured easy direction for 16 and the anisotropy constant within a factor of two for 10, but another order can reverse its sign. r²SCAN has no unique form for spins that can tilt. On 60 random magnets with small cells, in the DFT code but with smearing, older PAW data and coarser k-meshes, the spin–orbit part in its multicollinear form, which we trust less, differed from the projected form's by a median of 21%, and had the other sign for 6. In the projected form, second variation came within 10% of self-consistent runs for 56 of the 58 of those that had both."}, "notes": ["These values belong to the calculated collinear order, which may well not be the real one, and another order would have others.", "The anisotropy is for 0 K, and includes the dipolar energy. We haven't tested the orbital moments against measurements.", "The remaining notes are on the crystal's structure and ground state.", "r²SCAN puts the magnetic metals Cr, Fe and Co too low in energy beside many of their compounds, so one that has been made can seem unstable, most of all where that element is among its competing phases.", "r²SCAN can give a metal moments that are too large, or that the real one lacks, and can choose the wrong order."], "values": {"anisotropy_constant_MJ_per_m3": -0.18, "anisotropy_energy_meV_per_magnetic_atom": -0.026, "easy_plane_at_right_angles_to": "c", "direction_is_clear_of_the_k_point_error": true, "field_that_turns_it_out_of_the_plane_T": 0.79, "spin_magnetisation_T": 0.56, "orbital_moments_μB": {"spins along c": {"V1": -0.026, "V2": -0.027, "Fe1": 0.04, "Fe2": 0.047, "Ru": 0.017}, "spins along a": {"V1": -0.017, "V2": -0.018, "Fe1": 0.042, "Fe2": 0.053, "Ru": 0.019}}}, "structure": {"cell": {"a": 4.148, "c": 7.735}, "sites": [["V", "2c", 0, 0, 0.3379], ["V", "2d", "1/3", "2/3", 0.1094], ["Fe", "1a", 0, 0, 0], ["Fe", "2d", "1/3", "2/3", 0.4435], ["Ru", "2d", "1/3", "2/3", 0.78]], "relaxed_in": "r²SCAN", "starting_structure": "a calculated one from the Alexandria database"}, "ground_state": {"method": "r²SCAN", "program": "dft", "energy_above_hull_meV_per_atom": 116, "magnetic_order": "ferrimagnetic"}, "notes_on_the_results": {"notes": ["In the calculated order, spins are opposed in all of the Fe1–V2 pairs at 2.54 Å and in none of the Fe2–Fe2 pairs at 2.55 Å. An element's sites are numbered as they come in the structure. The real crystal's pattern can be another.", "Spin–orbit coupling is added to the collinear state by second variation. In r²SCAN the spin moments within atomic spheres are V1 −0.44, V2 −0.63, Fe1 2.44, Fe2 2.62, Ru 0.42 μB. The magnetic atoms are taken to be those of V2, Fe1 and Fe2.", "The spins lie in the plane at right angles to c. Along c they cost 0.0256 meV per magnetic atom more, so K = −0.178 MJ/m³, to within about 0.010 from the k-points and how they are summed.", "In meV per magnetic atom, the energy along a less that along c is made of −0.0171 from spin–orbit coupling in second variation with smearing, +0.0026 from removing the smearing and −0.0111 from the dipolar fields between the atoms (without a sample's shape). Half the change in each element's spin–orbit energy is V −0.0301, Fe +0.0166, Ru −0.0060. That splits what two elements cause together equally between them, and would add up to the first part if second order were exact.", "Orbital moments are means over a site's atoms, projected on orthogonalised (Löwdin) atomic orbitals, in second variation, and positive where parallel to the atom's spin.", "As a magnet it has no easy axis, and so no magnetic hardness.", "The dipolar part is summed over the spin density of the run without spin–orbit coupling. It leaves out each atom's field on itself, taking an atom to be all the points that lie nearest to it. With touching spheres as the atoms, it would be −0.0108 meV per magnetic atom, in place of −0.0111.", "In its projected form, r²SCAN sees the spin density only along the direction that is being tested, so a tilt of the spins away from that direction has no exchange field.", "The finest k-mesh has 3,240 points. The directions' energies are summed on it by tetrahedra, which have no smearing but converge more slowly with the k-mesh. The density, the spin and orbital moments and the elements' shares have a Gaussian smearing of 0.1 eV. The PAW data and the cutoff, of 561 eV, are the defaults of the DFT code."]}, "run_times": {"this_property": ["r²SCAN single point (9 atoms, 405 k-points, spin-polarised): 60 s on 4 vCPUs (Intel Xeon).", "NumPy and SciPy, dipolar sum over the spin density: 13 s on 4 vCPUs (Intel Xeon).", "r²SCAN single point with force-theorem magnetic anisotropy, continued from the converged state (9 atoms, 405 k-points, 3,240-point k-mesh for the non-self-consistent bands, spin-polarised): 9.5 min on 4 vCPUs (Intel Xeon).", "Together these used 43 vCPU-minutes."]}}